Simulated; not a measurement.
{"formula": "Ba6Te3SeS2", "space_group": "C2/m", "property": "point defect", "of": {"defect": "S vacancy"}, "method": {"name": "DD-RSH-CAM supercell at one k-point, with the atoms held where r²SCAN+rVV10 left them after a search in PBEsol, and corrected for its size", "program": "VASP 6.6.1, with our DFT code for the band gap and the permittivities, and pydefect 0.10.1 for the correction", "known_error": "Seven anion vacancies' levels were 0.2 eV from measured ones on average."}, "notes": ["Charges from +2 to 0 were calculated, in a supercell of 48 atoms whose images lie 12.6 Å apart. There, at one mean-value k-point, away from Γ, VASP relaxed six defect structures with PBEsol, and then, with r²SCAN+rVV10, the best at each charge that the defect held. A relaxation stops, often at its first step in the second functional, once it is predicted to gain under 4 meV more in the first or 8 meV in the second, and that gain is counted. One that runs out of steps may have up to 50 meV left. The size correction (after Kumagai and Oba) uses a static permittivity of 12.1 to 12.3 by axis.", "The remaining notes are on the crystal's structure and ground state.", "The gap in r²SCAN+rVV10 is typically 20 to 30% too narrow, by our tests.", "With spin–orbit coupling a gap in r²SCAN+rVV10 is usually too narrow, so it needn't be nearer the real one than the gap without."], "caution": "Some of these results are doubtful; see the notes after them.", "structure": {"cell": {"a": 8.233, "b": 14.259, "c": 8.277, "beta": 109.37}, "sites": [["Ba", "4i", 0.2376, 0, 0.729], ["Ba", "8j", 0.246, 0.3306, 0.73], ["Te", "2a", 0, 0, 0], ["Te", "4g", 0, 0.3351, 0], ["Se", "2d", 0, 0.5, 0.5], ["S", "4h", 0, 0.167, 0.5]], "relaxed_in": "r²SCAN+rVV10", "starting_structure": "a calculated one from the Alexandria database"}, "values": {"host_band_gap_eV": 2.88, "stable_charges": [2, 1, 0], "further_charges_may_be_stable": true, "transition_levels": [{"charges": "+2/+1", "above_valence_band_eV": 1.49, "below_conduction_band_eV": 1.38}, {"charges": "+1/0", "above_valence_band_eV": 2.56, "below_conduction_band_eV": 0.32}]}, "ground_state": {"method": "r²SCAN+rVV10", "program": "our DFT code", "energy_above_hull_meV_per_atom": 26, "magnetic_order": "none"}, "notes_on_the_results": {"notes": ["VASP then ran DD-RSH-CAM on three of the defect's structures and on the perfect cell, with the atoms held. Those are the states that were stable in r²SCAN or might become so, and the hybrid hasn't tested any other charge. The valence-band top is the perfect cell's highest level, moved by r²SCAN's step from its k-point to the true top, and the gap of 2.9 eV is DD-RSH-CAM's by our DFT code. These values leave out spin–orbit coupling, which narrows the ground state's gap by 0.23 eV. DD-RSH-CAM's share of exact exchange falls from 100% at short range to 20% at long range, which is the inverse of the crystal's electronic permittivity, and is half way between at 0.4 Å.", "As the Fermi level rises through the gap, the defect's charge goes from +2 to +1, then 0. (+2/+1) lies 1.49 eV above the valence-band top and 1.38 eV below the conduction-band bottom. (+1/0) lies 2.56 eV above the valence-band top and 0.32 eV below the conduction-band bottom. No negative state was found to be stable in the gap.", "Counting from the valence-band top, the study from r²SCAN+rVV10's energies, in HSE06's gap of 2.3 eV, has (+2/+1) at 1.05 eV; (+1/0) at 2.25 eV. That puts (+2/+1) 1.30 eV and (+1/0) 0.10 eV below HSE06's conduction-band bottom.", "At a charge of +2, its 6 nearest Ba (at first 3.26 Å away) move about 0.25 Å outwards. At a charge of +1, with one unpaired electron and 72% of the atoms' spin on six Ba, its 6 nearest Ba (at first 3.26 Å away) move about 0.15 Å outwards. At a charge of 0, its 6 nearest Ba (at first 3.26 Å away) move about 0.05 Å outwards.", "No run was made at a negative charge, since the search stops where PBEsol shows no level of the defect's own for more electrons, so such a state isn't ruled out."]}, "run_times": {"this_property": ["Our DFT code, r²SCAN DFPT permittivity and Born charges with their ground state (12 atoms, 32 k-points, further k-points of its own for the field's response): 34 s on 16 vCPUs (AMD EPYC).", "Our DFT code, RPA@r²SCAN dielectric matrix at one q-point with its ground state (12 atoms, 1 k-point, 1,912 empty bands, 150 eV screening cutoff): 40 s on 16 vCPUs (Intel Xeon).", "Our DFT code, DD-RSH-CAM single point (12 atoms, 3×3×3 k-mesh): 2.4 min on 16 vCPUs (Intel Xeon).", "Our DFT code, DD-RSH-CAM's screened stand-in single point with band energies (12 atoms, 3×3×3 k-mesh, bands at 3 k-points): 2.1 min on 16 vCPUs (AMD EPYC).", "Our DFT code, r²SCAN single point, 2 runs (12 atoms): 15 s (3×3×3 k-mesh) and 36 s (100 k-points) on 4 vCPUs (AMD EPYC).", "Our DFT code, r²SCAN single point with band energies, 3 runs (12 atoms, 3×3×3 k-mesh): from 11 s (bands at 47 k-points) to 21 s (bands at 75 k-points) on 16 vCPUs (AMD EPYC), summing to 43 s.", "Our DFT code, HSE06 single point with band energies (12 atoms, 3×3×3 k-mesh, bands at 3 k-points): 3.8 min on 16 vCPUs (Intel Xeon).", "Our DFT code, r²SCAN single point with band energies (12 atoms, 36 k-points, bands at 4 k-points): 29 s on 4 vCPUs (Intel Xeon).", "Our DFT code, r²SCAN DFPT Γ-point phonons, permittivity and Born charges with their ground state (12 atoms, 32 k-points, further k-points of its own for the field's response): 98 s on 16 vCPUs (Intel Xeon).", "pydefect, finite-size charge corrections, 8 runs: 2 to 3 s each on 4 vCPUs, summing to 19 s.", "Its runs, timed or not, include those on the perfect crystal, and the semilocal search for the defect's structures."]}}